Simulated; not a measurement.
{"formula": "Fe2CoGe", "space_group": "F-43m", "property": "core-level shift in X-ray photoemission", "of": {"line": "Ge 3d", "reference": "germanium, in space group 227"}, "method": {"name": "r²SCAN without spin–orbit coupling, with a core electron lifted to the Fermi level on one atom in a supercell of 32 atoms, and the valence electrons relaxed (ΔSCF). Our own script subtracts the reference crystal's result", "program": "VASP 6.6.1, with our DFT code and pydefect 0.10.1 for a charged supercell's images", "known_error": "Our only tests on magnets were ten lines of Fe, Co, Ni, NiO, Co₃Sn₂S₂, CuBi₂O₄ and VN (to which r²SCAN gives moments), of which divalent Cu's lay 1.5 eV below the measured one, and the others from 0.7 below to 0.4 above, while in ionic oxides without moments most lines were about 1 eV too high."}, "notes": ["The reference is counted from its valence band's top, so the shift is higher than it would be from its Fermi level, by up to its gap. The reference's hole is corrected for its periodic images, and that is subtracted with it.", "A positive shift is a higher binding energy than the reference's. The initial-state part is from the level's depth in the ground state, and the screening part is positive where the hole is screened less well than in the reference. Satellites, vibrations and surfaces are left out.", "The level's depth is from the crystal's own cell, and the screening part from two runs of the supercell with the same settings, with the hole and without. There the hole's atom is a species of its own, and the others may have softer PAW files.", "The reference was calculated at its measured structure.", "The remaining notes are on the crystal's structure and ground state.", "r²SCAN puts the magnetic metals Cr, Fe and Co too low in energy beside many of their compounds, so one that has been made can seem unstable, most of all where that element is among its competing phases.", "r²SCAN can give a metal moments that are too large, or that the real one lacks, and can choose the wrong order."], "structure": {"cell": {"a": 5.692}, "sites": [["Fe", "4a", 0, 0, 0], ["Fe", "4c", 0.25, 0.25, 0.25], ["Co", "4b", 0.5, 0.5, 0.5], ["Ge", "4d", 0.75, 0.75, 0.75]], "relaxed_in": "r²SCAN", "starting_structure": "a calculated one from the Materials Cloud three-dimensional crystals database, as copied in the data set Massive Atomic Diversity"}, "values": {"binding_energy_from_the_fermi_level_eV": 28.89, "binding_energy_shift_eV": -0.47, "initial_state_part_eV": -0.14, "screening_part_eV": -0.32, "counted_from": "the Fermi level", "reference_counted_from": "the valence band's top"}, "ground_state": {"method": "r²SCAN", "program": "our DFT code", "energy_above_hull_meV_per_atom": 47, "magnetic_order": "ferromagnetic"}, "notes_on_the_results": {"notes": ["The spins were started in the crystal's ferromagnetic order. The reference, germanium, is calculated with no moments allowed, so any shift includes what the moments themselves do."]}, "run_times": {"this_property": ["Our DFT code, r²SCAN DFPT permittivity and Born charges with their ground state (2 atoms, 9×9×9 k-mesh, 12×12×12 non-uniform k-mesh for the field's response in a reduced basis): 34 s on 4 vCPUs (Intel Xeon).", "pydefect, image-charge correction: 2 s on 4 vCPUs (AMD EPYC).", "Its runs, timed or not, include those on its reference."]}}